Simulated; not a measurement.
{"formula": "TaVPt6", "space_group": "P4/mmm", "property": "electric field gradients and quadrupole couplings", "method": {"name": "r²SCAN", "program": "dft", "known_error": "These runs use the DFT code's usual PAW data, as the ground state did."}, "notes": ["The gradients are for atoms at rest. Vzz is the tensor's principal value of largest size. A coupling is the size of eQVzz/h, for the isotope's tabulated quadrupole moment Q (Stone, IAEA, INDC(NDS)-0833, 2021). A site's number counts its element's sites in the structure's order.", "Spin–orbit coupling is left out, which can move the gradients at and beside Ta and Pt. In our tests it moved some heavy elements' by next to nothing, and Bi's in Bi₂Se₃ by over half.", "The gradients are those of the magnetic state, whose order, uneven filling of the orbitals or slight distortion can give a site a gradient or an asymmetry that the structure's symmetry forbids. Where it makes a site's atoms differ, the largest is given. An NQR line leaves out the hyperfine field of that order, which would split it.", "The remaining notes are on the crystal's structure and ground state.", "r²SCAN can give a metal moments that are too large, or that the real one lacks, and can choose the wrong order."], "caution": "Some of these results are doubtful; see the notes after them.", "structure": {"cell": {"a": 3.948, "c": 7.866}, "sites": [["Ta", "1a", 0, 0, 0], ["V", "1b", 0, 0, 0.5], ["Pt", "1c", 0.5, 0.5, 0], ["Pt", "1d", 0.5, 0.5, 0.5], ["Pt", "4i", 0, 0.5, 0.2477]], "relaxed_in": "r²SCAN", "starting_structure": "a calculated one from the Alexandria database"}, "values": {"sites": {"Ta": {"Vzz_1e21_V_per_m2": -2.04, "asymmetry": 0.0, "isotope": "181Ta", "quadrupole_coupling_size_MHz": 156, "highest_NQR_line_MHz": 33.4}, "V": {"Vzz_1e21_V_per_m2": 1.71, "asymmetry": 0.0, "isotope": "51V", "quadrupole_coupling_size_MHz": 2.15, "highest_NQR_line_MHz": 0.46}, "Pt1": {"Vzz_1e21_V_per_m2": -8.29, "asymmetry": 0.0, "Vzz_axis": "along c"}, "Pt2": {"Vzz_1e21_V_per_m2": -2.79, "asymmetry": 0.0, "Vzz_axis": "along c"}, "Pt3": {"Vzz_1e21_V_per_m2": -5.74, "asymmetry": 0.08, "Vzz_axis": "at right angles to c"}}}, "ground_state": {"method": "r²SCAN", "program": "dft", "energy_above_hull_meV_per_atom": 27, "magnetic_order": "ferromagnetic"}, "notes_on_the_results": {"notes": ["By Löwdin's projections in the DFT code, Pt1's d orbitals hold 8.94 electrons, and dxy + dx²−y² − (dxz + dyz)/2 − dz² is −0.06, with z along the axis of Vzz; Pt2's d orbitals hold 9.01 electrons, and dxy + dx²−y² − (dxz + dyz)/2 − dz² is +0.06, with z along the axis of Vzz; Pt3's d orbitals hold 8.96 electrons, and dxy + dx²−y² − (dxz + dyz)/2 − dz² is −0.01, with z along the axis of Vzz. These counts move charge from anions to cations, so they compare only between sites with like neighbours, and to about 0.03 electron. A positive imbalance makes Vzz more positive, but uneven p orbitals, which aren't counted, often outweigh it.", "The gradient at Pt1, Pt2 and Pt3 is what is left of large parts that cancel.", "At Ta and V, a coarser mesh of k-points may change the gradient by up to a quarter, or by 0.04 × 10²¹ V/m² where it is small.", "We haven't compared a gradient at Pt1, Pt2 and Pt3 with measurement, so the known error doesn't cover it."]}, "run_times": {"this_property": ["r²SCAN single point with electric field gradients (8 atoms, 3,150 k-points, spin-polarised): 83 s on 16 vCPUs (Intel Xeon).", "r²SCAN single point with electric field gradients on a coarser k-mesh as a check (8 atoms, 1,536 k-points, spin-polarised): 3.1 min on 4 vCPUs (Intel Xeon).", "r²SCAN single point (8 atoms, 784 k-points, spin-polarised): 2.3 min on 4 vCPUs (Intel Xeon).", "Together these used 44 vCPU-minutes."]}}